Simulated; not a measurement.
{"formula": "La3LuSe6", "space_group": "Pnnm", "property": "relaxed structure and ground state", "method": {"name": "BEEF-vdW", "program": "VASP 6.6.1", "in_general": "The crystal is relaxed with density functional theory in VASP, a plane-wave PAW code, using BEEF-vdW, a nonlocal van der Waals functional that was trained on molecules, solids and surfaces, with spin. DFT starts from a learned potential's guess (PET-MAD or PET-OMat) where that lies near the starting structure, and from the starting structure too where the guess goes far. A few collinear magnetic orders are tried wherever a moment survives, and the relaxation keeps the starting symmetry unless such an order lowers it. All this is at 0 K, for perfectly ordered crystals, without zero-point energy, spin–orbit coupling or a Hubbard U. VASP gives the energies, forces and stresses, and our own optimiser moves the atoms and the cell, with the stress corrected for the finite cutoff."}, "structure": {"cell": {"a": 14.865, "b": 17.904, "c": 4.212}, "sites": [["La", "4g", 0.2488, 0.1015, 0], ["La", "4g", 0.3182, 0.8499, 0], ["La", "4g", 0.4527, 0.2808, 0], ["Lu", "2a", 0, 0, 0], ["Lu", "2c", 0, 0.5, 0], ["Se", "4g", 0.1051, 0.247, 0], ["Se", "4g", 0.123, 0.8881, 0], ["Se", "4g", 0.1861, 0.7096, 0], ["Se", "4g", 0.1875, 0.4774, 0], ["Se", "4g", 0.4084, 0.578, 0], ["Se", "4g", 0.478, 0.1047, 0]], "relaxed_in": "BEEF-vdW", "starting_structure": "a measured one from the Crystallography Open Database", "before_relaxation": {"space_group": "Pnnm", "cell": {"a": 14.62, "b": 17.574, "c": 4.154}, "sites": [["La", "4g", 0.2483, 0.0998, 0], ["La", "4g", 0.3191, 0.8488, 0], ["La", "4g", 0.4509, 0.2814, 0], ["Lu", "2a", 0, 0, 0], ["Lu", "2c", 0, 0.5, 0], ["Se", "4g", 0.105, 0.2457, 0], ["Se", "4g", 0.1255, 0.8902, 0], ["Se", "4g", 0.1866, 0.7102, 0], ["Se", "4g", 0.1875, 0.4764, 0], ["Se", "4g", 0.4091, 0.5785, 0], ["Se", "4g", 0.4767, 0.1051, 0]]}}, "values": {"volume_Å3_per_atom": 28.03, "density_g_per_cm3": 6.31, "formation_energy_eV_per_atom": -2.009, "band_gap_eV": 0.67, "least_direct_gap_eV": 0.67, "magnetic_order": "none"}, "measured": ["Measured at 193 K: a = 14.620 Å, b = 17.574 Å and c = 4.154 Å (Jin et al., Inorganic Chemistry, 2007; COD 4338937). The relaxed volume is 5.0% larger. In the measured cell, the relaxed fractional coordinates put every atom within 0.06 Å of its measured place."], "notes_on_the_results": {"notes": ["Relaxed La₃LuSe₆: space group Pnnm, 40 atoms in the primitive cell, 28.03 Å³ per atom, 6.31 g/cm³", "Neighbours: La1 has 8 Se at 3.02 to 3.41 Å. La2 has 7 Se at 2.98 to 3.19 Å. La3 has 8 Se at 3.06 to 3.26 Å. Lu1 and Lu2 have 6 Se at 2.71 to 2.87 Å [LuSe₆ octahedron, angles 84 to 96°]. Se1 and Se3 have 5 La at 3.02 to 3.37 Å. Se2 has 1 Lu at 2.71 Å and 3 La (1 at 2.98 and 2 at 3.06 Å). Se4 has 1 Lu at 2.82 Å and 4 La (2 at 3.11 and 2 at 3.20 Å). Se5 and Se6 have 2 Lu at 2.84 to 2.87 Å and 3 La at 3.14 to 3.41 Å.", "Formation energy: −2.009 eV per atom, from double hcp La (space group P6_3/mmc), hcp Lu (space group P6_3/mmc) and trigonal Se (space group P3_121).", "Magnetism: no moments survive from a start with parallel spins.", "Band gap (BEEF-vdW): 0.67 eV, direct, at Γ."]}, "run_times": {"this_calculation": ["The learned potential PET-MAD, first guess at the structure, which DFT may not use (40 atoms): 10 s on 4 vCPUs (AMD EPYC).", "VASP, BEEF-vdW single point, 3 runs (40 atoms): from 8.8 min (6 k-points, spin-polarised, light settings) to 30 min (32 k-points) on 32 vCPUs (AMD EPYC), summing to 55 min.", "The learned potential PET-OMat, finite-difference Hessian to precondition DFT's relaxation (40 atoms): 13 s on 4 vCPUs (AMD EPYC).", "VASP, BEEF-vdW relaxation (40 atoms, 8 k-points, 4 steps): 54 min on 32 vCPUs (AMD EPYC).", "VASP, BEEF-vdW single point with band energies (40 atoms, 24 k-points, bands at 55 k-points): 87 min on 32 vCPUs (AMD EPYC).", "Together these used 104 vCPU-hours."]}}